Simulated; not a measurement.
{"series": "Ions by the loss of I from HfIX, in the gas", "what_changes": "the ligand X", "about": "These values are gathered from the members' own records, and the series may have further members that aren't given here. A pair of members is compared in the methods that have both. The methods disagree on it if two put it in opposite orders, each by more than any stated margin, and it's otherwise too close to tell if one is within that margin. Signs are counted likewise. A percentage is null where the mean size is within the margin. Agreement between methods doesn't show that they're right.", "quantities": [{"quantity": "the threshold at 0 K of dissociative attachment, with the electron on what is lost, in eV", "methods_and_checks": ["A threshold is the least energy that an electron has to bring for the parts at rest, with no barrier or resonance calculated, and a negative one means that the step gives out energy. Single points in PySCF, in a triple-zeta basis with diffuse functions (quadruple zeta for CCSD(T)), on ωB97X-D3(BJ) structures, with a shared spin–orbit shift and, unless the value is vertical, zero-point energy. A member may never have been made. Each ion has the lowest form that any start reached. Other isomers weren't searched for, and may lie lower. Thresholds of attachment aren't checked against measurements."], "members": [{"member": "e⁻ + HfI2 → HfI + I⁻ (X = I)", "note": "In ωB97M-V, HfI2 is a mixture of spins (⟨S²⟩ is 0.25, against 0.00 for a pure singlet), and no energy is corrected for that. In the reference determinant of B2GP-PLYP-D3(BJ), HfI is a mixture of spins (⟨S²⟩ is 1.01, against 0.75 for a pure doublet), which makes B2GP-PLYP-D3(BJ) less sure.", "ωB97M-V": 0.8, "PBE0-D3(BJ)": 0.9, "r²SCAN-D4": 0.96, "B2GP-PLYP-D3(BJ)": 1.02, "CCSD(T)": 0.75}, {"member": "e⁻ + HfI(NMe2) → Hf(NMe2) + I⁻ (X = NMe2, dimethylamido)", "ωB97M-V": 0.65, "PBE0-D3(BJ)": 0.75, "r²SCAN-D4": 0.79, "B2GP-PLYP-D3(BJ)": 0.93, "CCSD(T)": 0.75}], "agreement": {"margin": 0.05, "all methods": {"on_each_member's_sign": {"agree": 2, "disagree": 0}, "on_each_pair's_order": {"agree": 0, "disagree": 0, "too_close_to_tell": 1}}, "PBE0-D3(BJ) against ωB97M-V": {"on_each_member's_sign": {"agree": 2, "disagree": 0}, "on_each_pair's_order": {"agree": 1, "disagree": 0}, "mean_difference": 0.1, "mean_absolute_difference_as_percent_of_the_mean_size": 13.8, "mean_absolute_difference_in_changes_between_members_as_percent_of_their_mean_size": 0.0}, "r²SCAN-D4 against ωB97M-V": {"on_each_member's_sign": {"agree": 2, "disagree": 0}, "on_each_pair's_order": {"agree": 1, "disagree": 0}, "mean_difference": 0.15, "mean_absolute_difference_as_percent_of_the_mean_size": 20.7, "mean_absolute_difference_in_changes_between_members_as_percent_of_their_mean_size": 13.3}, "B2GP-PLYP-D3(BJ) against ωB97M-V": {"on_each_member's_sign": {"agree": 2, "disagree": 0}, "on_each_pair's_order": {"agree": 1, "disagree": 0}, "mean_difference": 0.25, "mean_absolute_difference_as_percent_of_the_mean_size": 34.5, "mean_absolute_difference_in_changes_between_members_as_percent_of_their_mean_size": 40.0}, "CCSD(T) against ωB97M-V": {"on_each_member's_sign": {"agree": 2, "disagree": 0}, "on_each_pair's_order": {"agree": 0, "disagree": 0, "too_close_to_tell": 1}, "mean_difference": 0.025, "mean_absolute_difference_as_percent_of_the_mean_size": 10.3, "mean_absolute_difference_in_changes_between_members_as_percent_of_their_mean_size": 100.0}}}, {"quantity": "the threshold at 0 K of dissociative ionisation, in eV", "methods_and_checks": ["A threshold is the least energy that an electron has to bring for the parts at rest, with no barrier or resonance calculated, and a negative one means that the step gives out energy. Single points in PySCF, in a triple-zeta basis with diffuse functions (quadruple zeta for CCSD(T)), on ωB97X-D3(BJ) structures, with a shared spin–orbit shift and, unless the value is vertical, zero-point energy. A member may never have been made. Each ion has the lowest form that any start reached. Other isomers weren't searched for, and may lie lower. The check that follows covers only the members that are marked as within it. On 16 measured thresholds of dissociative ionisation (of halomethanes, three hydrides and three carbonyls), ωB97M-V is off by a mean of 0.25 eV (2.1%), which passes the limit of 3% that was set beforehand, as do its trends."], "members": [{"member": "e⁻ + HfI2 → HfI⁺ + I + 2 e⁻ (X = I)", "note": "The spin–orbit shift, which is only rough for a transition metal's ions, is 0.33 eV for this value. In ωB97M-V, HfI2 is a mixture of spins (⟨S²⟩ is 0.25, against 0.00 for a pure singlet), and no energy is corrected for that. Its own record has more doubts.", "ωB97M-V": 10.57, "PBE0-D3(BJ)": 10.6, "r²SCAN-D4": 10.6, "B2GP-PLYP-D3(BJ)": 10.68, "CCSD(T)": 10.57}, {"member": "e⁻ + HfI(NMe2) → Hf(NMe2)⁺ + I + 2 e⁻ (X = NMe2, dimethylamido)", "note": "In the reference determinant of CCSD(T), Hf(NMe2)⁺ is a mixture of spins (⟨S²⟩ is 0.42, against 0.00 for a pure singlet), which makes CCSD(T) less sure.", "ωB97M-V": 9.47, "PBE0-D3(BJ)": 9.62, "r²SCAN-D4": 9.67, "B2GP-PLYP-D3(BJ)": 9.65, "CCSD(T)": 9.61}], "agreement": {"margin": 0.05, "all methods": {"on_each_member's_sign": {"agree": 2, "disagree": 0}, "on_each_pair's_order": {"agree": 1, "disagree": 0}}, "PBE0-D3(BJ) against ωB97M-V": {"on_each_member's_sign": {"agree": 2, "disagree": 0}, "on_each_pair's_order": {"agree": 1, "disagree": 0}, "mean_difference": 0.09, "mean_absolute_difference_as_percent_of_the_mean_size": 0.9, "mean_absolute_difference_in_changes_between_members_as_percent_of_their_mean_size": 10.9}, "r²SCAN-D4 against ωB97M-V": {"on_each_member's_sign": {"agree": 2, "disagree": 0}, "on_each_pair's_order": {"agree": 1, "disagree": 0}, "mean_difference": 0.115, "mean_absolute_difference_as_percent_of_the_mean_size": 1.1, "mean_absolute_difference_in_changes_between_members_as_percent_of_their_mean_size": 15.5}, "B2GP-PLYP-D3(BJ) against ωB97M-V": {"on_each_member's_sign": {"agree": 2, "disagree": 0}, "on_each_pair's_order": {"agree": 1, "disagree": 0}, "mean_difference": 0.145, "mean_absolute_difference_as_percent_of_the_mean_size": 1.4, "mean_absolute_difference_in_changes_between_members_as_percent_of_their_mean_size": 6.4}, "CCSD(T) against ωB97M-V": {"on_each_member's_sign": {"agree": 2, "disagree": 0}, "on_each_pair's_order": {"agree": 1, "disagree": 0}, "mean_difference": 0.07, "mean_absolute_difference_as_percent_of_the_mean_size": 0.7, "mean_absolute_difference_in_changes_between_members_as_percent_of_their_mean_size": 12.7}}}]}